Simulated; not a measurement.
{"formula": "Ag2Au6Ga", "space_group": "Immm", "property": "relaxed structure and formation energy", "method": {"name": "r²SCAN", "program": "dft", "known_error": "On alloys and other crystals with few anions or none in our tests, it missed measured formation enthalpies by 0.05 eV per atom and volumes by 1.5% on average. Its competing phases and elements may have used any of our builds. Put on one zero, their energies agreed within 0.13 meV per atom in nine of ten, but about one magnetic run in fifty ended in another state."}, "notes": ["A learned potential took the relaxation's first steps, and DFT finished it. No distortion of lower symmetry was looked for, except any that an order of spins or orbitals brings, so the crystal may be unstable against one.", "The values with spin–orbit coupling rest on a further run, with no atom moved. All the others leave it out.", "The hull is built from a list of measured and predicted phases of these elements, in the same method. Most of those were relaxed by a learned potential and then loosely by DFT, which in a few left the potential's cell as it was.", "In our tests the cohesive energies of 22 transition metals missed by 0.4 eV per atom on average, and a compound carries its elements' errors in proportion.", "The states at the Fermi level are averaged over about 0.1 eV.", "A label such as Au1 counts that element's sites, in the structure's order.", "The formation energy is relative to fcc Ag, fcc Au and α-Ga.", "Our list of phases has no other structure of this formula, so none was compared."], "structure": {"cell": {"a": 4.195, "b": 7.862, "c": 10.73}, "sites": [["Ag", "4i", 0, 0, 0.1372], ["Au", "4g", 0, 0.3052, 0], ["Au", "8l", 0, 0.2477, 0.3315], ["Ga", "2c", 0.5, 0.5, 0]], "relaxed_in": "r²SCAN", "before_relaxation": {"source": "a calculated one from the Alexandria database", "space_group": "Immm", "cell": {"a": 4.102, "b": 8.014, "c": 11.285}, "sites": [["Ag", "4i", 0, 0, 0.139], ["Au", "4g", 0, 0.2962, 0], ["Au", "8l", 0, 0.2397, 0.3312], ["Ga", "2c", 0.5, 0.5, 0]]}}, "values": {"formation_energy_eV_per_atom": -0.005, "energy_above_hull_meV_per_atom": 93, "cohesive_energy_eV_per_atom": 3.24, "band_gap_eV": 0.0, "states_at_fermi_level_per_eV_per_atom": 0.24, "unenhanced_sommerfeld_coefficient_mJ_per_K2_per_mol_of_atoms": 0.58, "density_g_per_cm3": 13.77, "volume_Å3_per_atom": 19.66, "magnetic_order": "none", "formation_energy_with_spin_orbit_eV_per_atom": -0.008, "band_gap_with_spin_orbit_eV": 0.0, "states_at_fermi_level_with_spin_orbit_per_eV_per_atom": 0.25, "dimensions_of_bonding": 3, "is_polar": false, "nearest_neighbours_Å": {"Au–Ga": 2.6, "Ag–Au": 2.81}, "neighbours": {"Ag": "8 Au (2 at 2.81, 2 at 2.85 and 4 at 2.91 Å) and 1 Ag at 2.95 Å", "Au1": "2 Ga at 2.60 Å, 5 Au (4 at 2.80 and 1 at 3.06 Å) and 2 Ag at 2.81 Å", "Au2": "1 Ga at 2.66 Å, 4 Au (2 at 2.73 and 2 at 2.80 Å) and 3 Ag (1 at 2.85 and 2 at 2.91 Å)", "Ga": "8 Au (4 at 2.60 and 4 at 2.66 Å) [distorted cube]"}, "shortest_distances_of_other_pairs_Å": {"Ag–Ga": 3.89}, "lowest_mixture_of_other_formulas": [{"formula": "AgAu3", "space_group": "Pm-3m", "share_of_atoms": 0.444, "formation_energy_eV_per_atom": -0.06, "structure_is_from": "the Materials Project"}, {"formula": "Ag2Au3", "space_group": "P4/m", "share_of_atoms": 0.278, "formation_energy_eV_per_atom": -0.071, "structure_is_from": "OQMD"}, {"formula": "Au3Ga2", "space_group": "Pnma", "share_of_atoms": 0.278, "formation_energy_eV_per_atom": -0.187, "structure_is_from": "Alexandria"}], "energy_above_that_mixture_meV_per_atom": 93}, "notes_on_the_results": {"notes": ["No lower state came from starting with parallel spins."]}, "run_times": {"relaxation_and_ground_state": ["The learned potential PET-MAD, first guess at the structure, which DFT may not use (9 atoms): 9 s on 4 vCPUs (AMD EPYC).", "r²SCAN single point, 5 runs (9 atoms): from 18 s (72 k-points, spin-polarised) to 71 s (540 k-points) on 4 vCPUs (Intel Xeon), summing to 3.1 min.", "r²SCAN relaxation (9 atoms, 288 k-points, 7 steps): 6 s on 16 vCPUs (AMD EPYC).", "r²SCAN single point with band energies (9 atoms, 288 k-points, bands at 233 k-points): 21 s on 16 vCPUs (Intel Xeon).", "r²SCAN single point with density of states (9 atoms, 135 k-points, 1,080-point k-mesh for the density of states): 13 s on 16 vCPUs (Intel Xeon).", "r²SCAN+SOC single point with density of states (9 atoms, 135 k-points, 1,080-point k-mesh for the density of states): 44 s on 16 vCPUs (Intel Xeon).", "Together these used 35 vCPU-minutes."]}}